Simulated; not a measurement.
{"formula": "FeMoF5", "space_group": "C2/c", "property": "electric field gradients and quadrupole couplings", "method": {"name": "r²SCAN+U (U = 2.5 eV on Fe and 2.7 eV on Mo)", "program": "dft", "known_error": "In our tests on 74 crystals, none a known magnet or with a U, 83 quadrupole couplings lay typically 10% from the measured ones, but small ones can be far off, and in four salts with nearly degenerate d orbitals Fe's Mössbauer splittings were mostly 1.6 to 3 times too large."}, "notes": ["The gradients are for atoms at rest. Vzz is the tensor's principal value of largest size. A coupling is the size of eQVzz/h, for the isotope's tabulated quadrupole moment Q (Stone, IAEA, INDC(NDS)-0833, 2021). A site's number counts its element's sites in the structure's order.", "The gradients are those of the magnetic state, whose order, uneven filling of the orbitals or slight distortion can give a site a gradient or an asymmetry that the structure's symmetry forbids. Where it makes a site's atoms differ, the largest is given. An NQR line leaves out the hyperfine field of that order, which would split it.", "The remaining notes are on the crystal's structure and ground state.", "The gap in r²SCAN+U may be too narrow, but a U on Mo or W can also open a gap in a crystal that is really a metal.", "r²SCAN+U can choose the wrong magnetic order, or give one to a crystal that really has none."], "caution": "The crystal's structure or ground state is in some doubt; see the notes after the results.", "values": {"sites": {"Fe": {"Vzz_1e21_V_per_m2": 13.1, "asymmetry": 0.22}, "Mo": {"Vzz_1e21_V_per_m2": 4.02, "asymmetry": 0.5, "Vzz_axis": "at 71° to its shortest bond (to F)", "isotope": "95Mo", "quadrupole_coupling_size_MHz": 2.14, "highest_NQR_line_MHz": 0.615}, "F1": {"Vzz_1e21_V_per_m2": 9.67, "asymmetry": 0.71}, "F2": {"Vzz_1e21_V_per_m2": 8.23, "asymmetry": 0.65}, "F3": {"Vzz_1e21_V_per_m2": 11.6, "asymmetry": 0.01}}}, "structure": {"cell": {"a": 8.738, "b": 6.626, "c": 7.745, "beta": 115.49}, "sites": [["Fe", "4e", 0, 0.4954, 0.25], ["Mo", "4a", 0, 0, 0], ["F", "4e", 0, 0.1063, 0.25], ["F", "8f", 0.0197, 0.3049, 0.9648], ["F", "8f", 0.2427, 0.4574, 0.36]], "relaxed_in": "r²SCAN+U (U = 2.5 eV on Fe and 2.7 eV on Mo)", "starting_structure": "a calculated one from the Alexandria database"}, "ground_state": {"method": "r²SCAN+U", "program": "dft", "energy_above_hull_meV_per_atom": 61, "magnetic_order": "ferrimagnetic"}, "notes_on_the_results": {"notes": ["By Löwdin's projections, Mo's d orbitals hold 4.03 electrons, and dxy + dx²−y² − (dxz + dyz)/2 − dz² is −0.05, with z along the axis of Vzz. These counts move charge from anions to cations, so they compare only between sites with like neighbours, and to about 0.03 electron. A positive imbalance makes Vzz more positive, but uneven p orbitals, which aren't counted, often outweigh it.", "The remaining notes are on the crystal's structure and ground state.", "The electrons with a U may settle in several states, and this is the lowest that a search found in this cell."]}, "run_times": {"this_property": ["r²SCAN+U single point with electric field gradients (14 atoms, 243 k-points, spin-polarised): 26 s on 16 vCPUs (AMD EPYC).", "r²SCAN+U single point (14 atoms, 243 k-points, spin-polarised): 37 s on 16 vCPUs (AMD EPYC).", "Together these used 17 vCPU-minutes."]}}